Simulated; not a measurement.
{"formula": "CsCdNpS3", "space_group": "Cmcm", "property": "magnetic ground state among collinear orders", "method": {"name": "r²SCAN+rVV10", "program": "dft", "known_error": "On compounds of Ce, Yb and the actinides in our tests, it told rightly whether a magnet has a net moment or is an antiferromagnet in 29 of 41, and gave moments to 30 of 43 that have no magnetic order."}, "notes": ["The moments are spins alone, and a site's is that within a sphere whose radius is about 0.4 of its atom's shortest bond.", "The values with spin–orbit coupling rest on a further run, with no atom moved and the spins started along c. All the others leave it out. A small change in an actinide's spin doesn't show that the coupling matters little.", "A partly filled 5f shell has several states in r²SCAN, and a calculation can end in one that is up to 0.1 eV per atom above the lowest, with another gap and another ranking of the magnetic orders.", "The moments on neptunium are the spins alone, without the orbital moment, which opposes the spin and is usually as large or larger. The real moments on neptunium, and their order, may be quite different, or they may vanish.", "r²SCAN puts the filled 5f levels of neptunium too high and the empty ones too low, so the real gap may be much wider than r²SCAN's.", "With spin–orbit coupling a gap in r²SCAN+rVV10 is usually too narrow, so it needn't be nearer the real one than the gap without."], "caution": "Some of these results are doubtful; see the notes after them.", "values": {"magnetic_order": "antiferromagnetic", "kind_of_order_is_decided_in_this_method": true, "net_moment_μB_per_formula_unit": 0.0, "site_moments_μB": {"Np": [3.68, -3.68]}, "with_spin_orbit": {"sizes_of_spin_moments_μB": {"Np": 3.54}}, "without_it_on_the_same_k_points": {"sizes_of_spin_moments_μB": {"Np": 3.68}}, "list_of_orders": [{"order": "the ground state's order (spins opposed in all of the Np–Np pairs at 4.22 Å, none at 5.48 Å and half at 7.91 Å)", "energy_meV_per_magnetic_atom": -1.7}, {"order": "spins opposed in none of the Np–Np pairs at 4.22 Å, none at 5.48 Å and all at 7.91 Å", "energy_meV_per_magnetic_atom": -1.7}, {"order": "spins opposed in all of the Np–Np pairs at 4.22 Å, half at 5.48 Å and half at 7.91 Å", "energy_meV_per_magnetic_atom": -0.7}, {"order": "spins opposed in none of the Np–Np pairs at 4.22 Å, half at 5.48 Å and none at 7.91 Å", "energy_meV_per_magnetic_atom": -0.5}, {"order": "spins opposed in all of the Np–Np pairs at 4.22 Å, all at 5.48 Å and half at 7.91 Å", "energy_meV_per_magnetic_atom": -0.4}, {"order": "parallel spins", "energy_meV_per_magnetic_atom": 0}]}, "structure": {"cell": {"a": 4.224, "b": 15.237, "c": 10.952}, "sites": [["Cs", "4c", 0, 0.2612, 0.25], ["Cd", "4c", 0, 0.5433, 0.25], ["Np", "4a", 0, 0, 0], ["S", "4c", 0, 0.9444, 0.25], ["S", "8f", 0, 0.3802, 0.5499]], "relaxed_in": "r²SCAN+rVV10", "starting_structure": "a calculated one from the Open Quantum Materials Database"}, "ground_state": {"method": "r²SCAN+rVV10", "program": "dft", "energy_above_hull_meV_per_atom": 14}, "notes_on_the_results": {"notes": ["By their coarse meshes of k-points, the list's energies can be several meV off.", "Spins are opposed in all of the Np–Np pairs at 4.22 Å and in none at 5.48 Å. The spins form alternating (110) layers, 4.1 Å apart. The pairs that S bridges at over 140° are Np–S–Np at 5.48 Å (146°), all parallel.", "This is the lowest state found from nine collinear starts. The list's distances and energies, per Np, are from rougher runs with fewer k-points, on the structure relaxed from parallel spins. With the full k-points, and relaxed only where that promised a gain, this state lies 1.4 meV per Np below parallel spins. Relaxing this order promised next to no gain, so its structure is the one to which the parallel start relaxed. The list leaves out further states, from −0.5 up."]}}